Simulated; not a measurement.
{"reaction": "WFCl5 → WCl5 + F", "what": "Loss of F from pentachlorofluorotungsten as a radical, in the gas", "about": "Each species is calculated as one uncharged molecule in vacuum, in its lowest form found, whatever its form in a real solid, liquid or vapour. Molecules are chosen to fill series, and some have never been made.", "series": ["Loss of X from WCl5X as a radical, in the gas", "Loss of F from WFZ5 as a radical, in the gas", "Loss of F from WFₙCl₆₋ₙ as a radical, in the gas"], "method": {"program": "The DFT code, in Gaussian basis sets, with all electrons and scalar relativity (X2C).", "structures": "Shapes, conformers and spins were searched with the learned potential OrbMol-v2. The lowest few of each spin were then relaxed in PBE0-D3(BJ), which also gave the harmonic vibrations. That used x2c-TZVPPall on C and H, and the energies' basis on other atoms.", "energies": "Single points on those structures, each with a search for lower electronic states, in x2c-TZVPPall (quadruple zeta from K on) with added diffuse functions, and with no counterpoise correction. Open shells are unrestricted, and so is a singlet where that lowers it. Each species has the spin that is lowest in ωB97M-V, which is the main method. ωB97M(2) is a double hybrid. Its second-order term can fail badly for a partly filled d shell, above all in the first row.", "CCSD(T)": "On restricted Hartree–Fock orbitals, in x2c-TZVPPall, plus MP2's change on going to x2c-QZVPPall with added diffuse functions. Hf to Hg instead have cc-pwCVTZ-PP and cc-pwCVQZ-PP, with core potentials. The valence is correlated, with any shells just under it, and the rest is frozen. It isn't extrapolated to a complete basis.", "thermal_terms": "An ideal gas at 1 bar, of rigid rotors with PBE0-D3(BJ)'s unscaled harmonic vibrations. The entropy of modes under about 100 cm⁻¹ is damped by Grimme's formula. Only one conformer counts, so entropies and free energies of floppy molecules are rough. All the methods share these terms, and the spin–orbit shift.", "charges_and_bond_orders": "Intrinsic charges and spin populations come from the DFT code's own form of intrinsic atomic orbitals, and bond orders are Wiberg–Mayer indices in similar orbitals.", "spin_orbit_coupling": "Its shift is that of self-consistent two-component PBE0, in a triple-zeta basis with spin–orbit core potentials on heavy atoms. A light degenerate radical has its first-order lowering instead, and a free F, Cl or Br atom has its hydride's shift plus that lowering (an atom's from the DFT code's built-in PBE atom)."}, "check_against_measurements": "On 30 measured transition metals' bond enthalpies (nearly all to F, Cl or methyl, and none of them to Zr or Hf), ωB97M-V is off by a mean of 18 kJ/mol (4.8%), and passes the marks that were set beforehand. Its changes between like molecules are 23% off, and 47 of the 49 clear ones have the right sign. The other methods' mean errors are PBE0-D3(BJ) 3.7%, r²SCAN-D4 6.2%, ωB97M(2) 5.3%, CCSD(T) 3.8% on 25. CCSD(T)'s leaves out 1 case with a free Cu atom or opposed spins, withheld by a rule made after this check showed that such values can be far off.", "check_of_the_search": "Of 139 random reactions that were searched again, with 2.5 times the effort and other random starts, 0 of 263 species and 2 of 32 saddles came out over 4 kJ/mol lower. The largest fall in a barrier was 41 kJ/mol (13%). The reaction enthalpies moved by a mean of 0.1 kJ/mol (0.04%). That leaves out 1 whose repeat hadn't ended.", "doubts": ["WCl5 has a degenerate ground state, whose spin–orbit lowering (about 13 kJ/mol to first order) is treated only roughly, and may be missed in part or wholly. Every method shares that error."], "products_less_reactants": {"enthalpy_at_298_K_kJ_per_mol": {"ωB97M-V": 345.8, "PBE0-D3(BJ)": 359.2, "r²SCAN-D4": 400.9, "ωB97M(2)": 362.6, "CCSD(T)": 358.8}, "agreement": "The 5 values agree on its sign. They span 55 kJ/mol, or 16% of ωB97M-V's.", "its_parts_kJ_per_mol": {"ωB97M-V electronic energy": 360.3, "spin–orbit shift": -11.3, "PBE0-D3(BJ) zero-point energy": -7.1, "heating to 298 K": 3.9}, "PBE0-D3(BJ)_entropy_at_298_K_J_per_mol_K": 147, "ωB97M-V_Gibbs_energy_at_1_bar_kJ_per_mol": {"298 K": 302, "500 K": 273, "700 K": 244}, "D3(BJ)_dispersion's_part_of_PBE0's_value_kJ_per_mol": 4.8}, "the_broken_bond_in_PBE0-D3(BJ)": {"ligand": "F", "distances_Å": {"W–F": 1.85}, "bond_order": 0.77, "relaxed_force_constant_N_per_m": 431, "ligand's_intrinsic_charge_e": -0.4, "ligand's_Bader_charge_e": -0.59, "electronic_energy_to_part_the_unrelaxed_fragments_kJ_per_mol": 455, "their_relaxation_afterwards_kJ_per_mol": {"the rest": -80, "the ligand": 0}}, "ceilings_on_the_rate": {"method": "A rough ceiling, as no path was searched: the equilibrium constant, times the rate at which the two products would rejoin if every collision of hard spheres 5 Å across did so, and at most kT/h. A barrier to rejoining, a change of spin or the need to line up makes the real rate lower, perhaps by powers of ten. It's the forward rate alone, in the high-pressure limit, so a small molecule at a reactor's pressure can be far slower, and a surface far faster. The rates aren't checked against measurements, and an error of 10 kJ/mol changes one 8-fold at 300 °C. The methods share their entropies, whose error can be tenfold too, and isn't in the spread.", "200 °C": {"log10_of_the_rate_per_s": {"ωB97M-V": -20.6, "PBE0-D3(BJ)": -22.1, "r²SCAN-D4": -26.7, "ωB97M(2)": -22.5, "CCSD(T)": -22.0}, "spread_across_methods_in_powers_of_ten": 6.1, "in_ωB97M-V": {"set_by": "the products' parting", "ΔH_kJ_per_mol": 346, "log10_of_the_prefactor_of_exp(−ΔH/RT)_per_s": 17.6}}, "300 °C": {"log10_of_the_rate_per_s": {"ωB97M-V": -14.0, "PBE0-D3(BJ)": -15.2, "r²SCAN-D4": -19.0, "ωB97M(2)": -15.5, "CCSD(T)": -15.2}, "spread_across_methods_in_powers_of_ten": 5.0, "in_ωB97M-V": {"set_by": "the products' parting", "ΔH_kJ_per_mol": 346, "log10_of_the_prefactor_of_exp(−ΔH/RT)_per_s": 17.5}}, "400 °C": {"log10_of_the_rate_per_s": {"ωB97M-V": -9.4, "PBE0-D3(BJ)": -10.4, "r²SCAN-D4": -13.6, "ωB97M(2)": -10.7, "CCSD(T)": -10.4}, "spread_across_methods_in_powers_of_ten": 4.3, "in_ωB97M-V": {"set_by": "the products' parting", "ΔH_kJ_per_mol": 346, "log10_of_the_prefactor_of_exp(−ΔH/RT)_per_s": 17.5}}}, "species": [{"species": "WFCl5", "name": "pentachlorofluorotungsten", "formula": "Cl5FW", "spin": "singlet", "starts_relaxed": {"by the learned potential": 16, "by DFT, until clearly higher": 3}, "in_PBE0-D3(BJ)": {"bonds_to_the_centre": [{"ligand": "F", "count": 1, "distances_Å": {"W–F": 1.85}, "bond_order": 0.77, "relaxed_force_constant_N_per_m": 431, "ligand's_intrinsic_charge_e": -0.4}, {"ligand": "Cl", "count": 1, "distances_Å": {"W–Cl": 2.268}, "bond_order": 1.01, "relaxed_force_constant_N_per_m": 252, "ligand's_intrinsic_charge_e": -0.23}, {"ligand": "Cl", "count": 4, "distances_Å": {"W–Cl": 2.28}, "bond_order": 0.94, "relaxed_force_constant_N_per_m": 235, "ligand's_intrinsic_charge_e": -0.23}], "angles_degrees": {"Cl–W–Cl": [90, 91, 177], "Cl–W–F": [89, 180]}, "centre's_charge_e": {"intrinsic": 1.53, "Bader": 2.78}, "dipole_moment_D": 0.74, "highest_filled_level_eV": -9.17, "orbital_gap_eV": 3.93, "zero_point_energy_kJ_per_mol": 24.1, "entropy_at_298_K_J_per_mol_K": 419, "strongest_harmonic_infrared_bands_[cm⁻¹,km/mol]": [[175, 49], [242, 32], [362, 44], [381, 353], [663, 128]], "atoms_Å": "W 0.000 0.000 0.000; F -0.531 -0.145 1.767; Cl 0.650 0.178 -2.165; Cl 0.344 -2.253 -0.023; Cl 2.136 0.318 0.727; Cl -2.169 -0.327 -0.619; Cl -0.377 2.244 0.130"}}, {"species": "WCl5", "name": "tungsten pentachloride", "formula": "Cl5W", "spin": "doublet", "⟨S²⟩_in_ωB97M-V": 0.755, "starts_relaxed": {"by the learned potential": 16, "by DFT, until clearly higher": 6}, "in_PBE0-D3(BJ)": {"bonds_to_the_centre": [{"ligand": "Cl", "count": 2, "distances_Å": {"W–Cl": 2.3}, "bond_order": 0.88, "relaxed_force_constant_N_per_m": 226, "ligand's_intrinsic_charge_e": -0.32}, {"ligand": "Cl", "count": 2, "distances_Å": {"W–Cl": 2.233}, "bond_order": 1.04, "relaxed_force_constant_N_per_m": 250, "ligand's_intrinsic_charge_e": -0.21}, {"ligand": "Cl", "count": 1, "distances_Å": {"W–Cl": 2.219}, "bond_order": 1.07, "relaxed_force_constant_N_per_m": 264, "ligand's_intrinsic_charge_e": -0.18}], "angles_degrees": {"Cl–W–Cl": [89, 91, 116, 122, 177]}, "centre's_charge_e": {"intrinsic": 1.24, "Bader": 2.3}, "centre's_intrinsic_spin_population": 0.86, "dipole_moment_D": 0.67, "highest_filled_level_eV": -6.97, "orbital_gap_eV": 2.32, "zero_point_energy_kJ_per_mol": 17.0, "entropy_at_298_K_J_per_mol_K": 407, "strongest_harmonic_infrared_bands_[cm⁻¹,km/mol]": [[120, 22], [369, 156], [397, 149], [417, 9], [426, 81]], "atoms_Å": "W 0.000 0.000 0.000; Cl 0.737 0.326 -2.154; Cl -2.106 0.159 -0.725; Cl -0.787 -0.233 2.148; Cl 1.057 -1.947 0.122; Cl 0.979 1.917 0.596"}}, {"species": "F", "name": "fluorine atom", "formula": "F", "smiles": "[F]", "spin": "doublet", "⟨S²⟩_in_ωB97M-V": 0.752}], "run_times": ["search over shapes, conformers and spins, with the learned potential OrbMol-v2, 2 runs (6 to 7 atoms): 15 to 24 s each on 4 vCPUs (AMD EPYC).", "PBE0-D3(BJ) relaxations and vibrations, in the DFT code (7 atoms): 438 s on 8 vCPUs (AMD EPYC).", "single points in four functionals, with PBE0's charges and bond orders, in the DFT code (7 atoms): 83 s on 8 vCPUs (AMD EPYC).", "PBE0-D3(BJ) relaxations and vibrations, in the DFT code, 2 runs (1 to 6 atoms): 4 to 1,772 s each on 4 vCPUs (AMD EPYC).", "single points in four functionals, with PBE0's charges and bond orders, in the DFT code, 2 runs (1 to 6 atoms): 3 to 186 s each on 4 vCPUs (AMD EPYC).", "PBE0 single points without and with spin–orbit coupling, in the DFT code, 3 runs (2 to 7 atoms): 3 to 89 s each on 4 vCPUs (AMD EPYC).", "CCSD(T) in a triple-zeta basis, and MP2 in a quadruple-zeta one, in the DFT code, 2 runs (6 to 7 atoms): 104 to 639 s each on 16 vCPUs (AMD EPYC).", "CCSD(T) in a triple-zeta basis, and MP2 in a quadruple-zeta one, in the DFT code (1 atoms): 4 s on 4 vCPUs (AMD EPYC).", "PBE0-D3(BJ) single points of the two unrelaxed fragments, in the DFT code (6 atoms): 46 s on 4 vCPUs (AMD EPYC)."]}